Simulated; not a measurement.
{"property": "core-level binding energies and their shifts (XPS)", "surface": "TiN(111), with a full layer of NH in the places of the next N", "species": "What this step leaves on the surface.", "step": "First ligand exchange, on TiN(111), with a full layer of NH in the places of the next N: InMe₃ binds at N–H and loses Me as CH₄", "equation": "N–H* + InMe₃ → N–InMe₂* + CH₄", "notation": "A star marks what is bound to the surface. Me is methyl.", "molecules": ["InMe₃, trimethylindium (TMIn)", "CH₄, methane"], "structure_from": "r²SCAN+rVV10 in our DFT code relaxed it, after a search with a learned potential. In that functional the step's energy is -1.37 eV, where a negative one is downhill. That doesn't show that the step occurs, and the product may have lower forms.", "series": ["Core levels after a step on several surfaces: InMe₃ binds at X–H and loses Me as CH₄, changing the surface", "Core levels after a step on TiN(111), with a full layer of NH in the places of the next N: MMe₃ binds at N–H and loses Me as CH₄, changing the central atom M"], "slab": "The slab was cut from the bulk crystal, with 7 atomic layers, of which 4 are Ti. The lowest 3 are held at the bulk's places. A held layer of O covers its back. Here its cell has 48 Ti, 48 N, 12 O, 17 H, In and 2 C in all, on 0.93 nm², which makes 1.08 of the added species per nm². The full, ordered layer is an idealised ending.", "definition": "A binding energy is the energy that takes one electron out of that atom's core shell, with the other electrons relaxed and the nuclei held, as in the main line of an X-ray photoelectron spectrum (XPS). It counts from the Fermi level. For a shift from a gas, the clean face's work function is added. A shift is this line less the other, so that a positive one is a higher binding energy. Its initial-state part is the change in the depth of the shell's Kohn–Sham level without a hole, and its final-state part is the rest, which is negative where the hole is better screened. Satellites, multiplets and vibrations are left out.", "method": "Plane-wave PAW DFT in VASP 6.6.1, in r²SCAN, RPBE and PBEsol, all on that one structure, with a cutoff of 450 eV, real-space projectors, Gaussian smearing of 0.15 eV, a shifted 3×3 mesh, and the Coulomb kernel cut off across the vacuum. The PAW files are Ti_sv, N_GW, O, H, In_d and C. Each energy is the difference of two self-consistent total energies, with and without the hole (ΔSCF). The hole is spherical and has no spin, and the rest of the core is frozen. The runs have no spin. The electron goes to the Fermi level. Our own classical correction, for a charge and its mirror image with the calculated dipole, takes out the repulsion of the hole's periodic images. Charges are Bader's, from critic2, and count the hole's own. They're only a rough guide to a shift, since a hole makes its atom's basin swell, and the border between two atoms of one element moves easily. So a species' gain of Bader electrons overstates what the hole draws from the slab, most of all where its atom is bonded to the surface. A bond here is a distance within about 0.4 Å of the sum of two covalent radii.", "scale": "The calculation gives only differences, so each functional is made to match one measured line of each element, which no shift depends on: In 3d5/2 at 443.9 eV from the Fermi level in indium (as given by the X-Ray Data Booklet); C 1s at 290.84 eV in CH4 gas (as given by Wang and Chong, 2025); N 1s at 405.52 eV in NH3 gas (as given by Jana and Herbert, 2023); Ti 2p3/2 at 453.8 eV from the Fermi level in titanium (as given by the X-Ray Data Booklet).", "known_errors": "Our lab check was on faces of metals, clean and with atoms or small molecules. r²SCAN missed 19 measured shifts of the substrate's own top atoms by 0.07 eV on average, or 20% of their mean size (RPBE by 0.06 eV and PBEsol by 0.06 eV), and by 0.1 at most, and had the right sign in 15 of the 15 of 0.2 eV or more. It missed 34 binding energies by 0.20 eV on average, or 0.05% (RPBE by 0.26 eV and PBEsol by 0.27 eV), and by 0.7 at most. In a change of those from one species or surface to another it missed by 0.29 eV, or 23% of the changes' mean size. That met our own marks. It had no case like this one, with such a species on this sort of substrate, so these values' errors may be larger. The scale of In and Ti is set in a metallic crystal, and carries over to other materials less well. On such scales r²SCAN's binding energies of gases were off from measurements by -0.1 to +0.1 eV for Sn, -1.2 to -0.3 eV for Ti, -1.1 to -0.3 eV for Cr, +0.3 to +0.4 eV for Fe and +0.2 to +0.9 eV for Co (at most 0.3%), and no other element was tested. A distance between such a line and another element's has that error too, and shifts between like compounds should be surer. On the molecules by which we chose the PAW files, r²SCAN's shifts differed on average from those of all-electron PySCF, whose whole core relaxes, by 0.04 eV for In (2%; 3 molecules; 0.08 eV in the final-state part alone), 0.05 eV for C (1%; 10 molecules; 0.03 eV in the final-state part alone), 0.04 eV for N (1%; 8 molecules; 0.02 eV in the final-state part alone) and 0.09 eV for Ti (3%; 3 molecules; 0.10 eV in the final-state part alone). In tests on Al, Cu or Ru, a line moved by 0.02 eV on average and 0.07 at most with the holes twice as far apart, at the same coverage (6 holes, in PBEsol); by 0.01 eV on average and 0.02 at most with a finer k-mesh (6 holes, in PBEsol); by 0.04 eV on average and 0.14 at most with a cutoff of 600 eV and exact projectors (6 holes, in r²SCAN). At the top of a tall species the holes' distance moved one by 0.11 eV. No thicker slab of a metal was tested. No shift of a surface species from a free molecule was checked against measurements, and such a one also has the error of the face's vacuum level. The lines are for this coverage, and include the field of the species in the other cells. In three PBEsol tests outside metals, a quarter of the coverage moved a line by 0.14 to 0.37 eV, or 14 to 27% of the species' change to the vacuum level. A line also depends on its structure: bonds 0.02 Å shorter moved one molecule's Hf 4f by 0.22 eV.", "substrate": {"about": "Its own lines are of a hole in a supercell of 128 atoms of the bulk crystal, at the slab's calculated lattice. The scales' crystals have lattices of their own, so even a pure metal's line can differ a little from the one that sets its scale.", "binding_energy_eV": {"Ti 2p3/2": {"r²SCAN": 454.73, "RPBE": 454.75, "PBEsol": 454.76}, "N 1s": {"r²SCAN": 397.22, "RPBE": 397.22, "PBEsol": 397.43}}, "clean_face's_work_function_eV": {"r²SCAN": 2.43, "RPBE": 2.39, "PBEsol": 2.54}, "work_function_with_the_species_in_r²SCAN_eV": 3.08}, "lines": [{"line": "In 3d5/2", "atom": "In1", "which_is": "In in C2H6In, bonded to 2 C, and to 2 N of the surface", "atoms_like_it_with_itself": 1, "bond_lengths_ang": {"C": [2.19, 2.19], "surface N": [2.15, 2.4]}, "height_over_the_clean_face's_outermost_heavy_atom_ang": 1.8, "doubt": "With a hole in every cell the work function is under 2 eV, so the species probably draws too many electrons. In one such test, putting the holes twice as far apart cut those by 30%, and the line by 0.11 eV.", "binding_energy_eV": {"r²SCAN": 444.75, "RPBE": 444.63, "PBEsol": 444.61}, "shifts": [{"from": "free InMe3's In bonded to 3 C", "eV": {"r²SCAN": -3.31, "RPBE": -3.38, "PBEsol": -3.35}, "initial-state_part_in_r²SCAN_eV": -1.09, "final-state_part_in_r²SCAN_eV": -2.22}], "in_r²SCAN": {"bader_charge_without_and_with_the_hole_e": [1.38, 1.66], "species'_gain_of_bader_electrons_with_the_hole": 0.59, "correction_for_the_hole's_images_already_included_eV": -0.05}}, {"line": "C 1s", "atom": "C2", "which_is": "C in C2H6In, bonded to 3 H and In", "atoms_like_it_with_itself": 2, "bond_lengths_ang": {"H": [1.09, 1.09, 1.09], "In": [2.19]}, "height_over_the_clean_face's_outermost_heavy_atom_ang": 3.0, "doubt": "With a hole in every cell the work function is under 2 eV, so the species probably draws too many electrons. In one such test, putting the holes twice as far apart cut those by 30%, and the line by 0.11 eV.", "binding_energy_eV": {"r²SCAN": 284.62, "RPBE": 284.5, "PBEsol": 284.58}, "shifts": [{"from": "free InMe3's C bonded to 3 H and In", "eV": {"r²SCAN": -2.3, "RPBE": -2.44, "PBEsol": -2.35}, "initial-state_part_in_r²SCAN_eV": -0.72, "final-state_part_in_r²SCAN_eV": -1.58}], "in_r²SCAN": {"bader_charge_without_and_with_the_hole_e": [-0.41, -1.24], "species'_gain_of_bader_electrons_with_the_hole": 0.52, "range_of_the_like_atoms'_initial-state_shifts_from_this_one_eV": [0.0, 0.07], "correction_for_the_hole's_images_already_included_eV": -0.08}}, {"line": "N 1s", "atom": "N3", "which_is": "surface N bonded to H and 3 Ti, and to In of the species", "atoms_like_it_with_itself": 1, "bond_lengths_ang": {"H": [1.02], "Ti": [2.09, 2.09, 2.2], "species In": [2.4]}, "height_over_the_clean_face's_outermost_heavy_atom_ang": 0.1, "binding_energy_eV": {"r²SCAN": 397.05, "RPBE": 396.99, "PBEsol": 397.17}, "shifts": [{"from": "the substrate's own line", "eV": {"r²SCAN": -0.17, "RPBE": -0.22, "PBEsol": -0.27}, "initial-state_part_in_r²SCAN_eV": -0.64, "final-state_part_in_r²SCAN_eV": 0.47}], "in_r²SCAN": {"bader_charge_without_and_with_the_hole_e": [-1.55, -1.36], "correction_for_the_hole's_images_already_included_eV": -0.01}}, {"line": "N 1s", "atom": "N4", "which_is": "surface N bonded to 3 Ti, and to In of the species", "atoms_like_it_with_itself": 1, "bond_lengths_ang": {"Ti": [1.95, 1.99, 2.03], "species In": [2.15]}, "height_over_the_clean_face's_outermost_heavy_atom_ang": 0.0, "binding_energy_eV": {"r²SCAN": 396.03, "RPBE": 396.02, "PBEsol": 396.25}, "shifts": [{"from": "the substrate's own line", "eV": {"r²SCAN": -1.19, "RPBE": -1.2, "PBEsol": -1.19}, "initial-state_part_in_r²SCAN_eV": -1.17, "final-state_part_in_r²SCAN_eV": -0.02}], "in_r²SCAN": {"bader_charge_without_and_with_the_hole_e": [-1.52, -1.33], "correction_for_the_hole's_images_already_included_eV": 0.0}}], "agreement_of_the_functionals": {"shifts_whose_sign_they_agree_on": 4, "shifts_whose_sign_they_disagree_on": 0, "their_mean_span": "0.08 eV, or 5% of the shifts' mean size"}, "clean_face's_top_atoms'_binding_energies_in_r²SCAN_eV": ["N bonded to H and 3 Ti, 0.0 Å deep: 396.56", "N bonded to 6 Ti, 2.3 Å deep: 397.12"], "structure": {"about": "In Å, with z along the outward normal. The atoms with lines are numbered, and the rest of the species and the slab's nearest atoms follow.", "cell_ang": [[10.347, 0.0, 0.0], [-5.174, 8.961, 0.0], [0.0, 0.0, 24.0]], "atoms": ["In1 0.00 0.00 0.00", "C2 -0.89 -1.57 1.24", "N3 -1.51 0.87 -1.65", "N4 1.02 -0.62 -1.79", "C 0.78 1.63 1.24", "H 0.69 1.33 2.28", "H 0.21 2.55 1.10", "H 1.83 1.84 1.03", "H -0.59 -1.40 2.28", "H -1.99 -1.56 1.21", "H -0.56 -2.57 0.95", "H -2.16 1.12 -0.90", "Ti 1.86 -2.08 -2.77", "Ti 1.87 0.85 -2.83", "Ti -0.71 -0.64 -2.86", "Ti -0.70 2.36 -2.85", "H 1.06 2.49 -0.81", "H -1.65 -2.19 -0.80", "Ti -3.31 0.85 -2.90", "H 0.99 -3.64 -0.77", "H 3.60 0.86 -0.77", "N 0.15 -2.11 -4.09", "N 2.74 -0.63 -4.08", "N 0.15 0.87 -4.08", "H -1.57 3.86 -0.76", "N 1.03 2.38 -1.81", "N -1.59 -2.14 -1.81", "N -1.57 3.85 -1.78", "N 3.61 0.87 -1.79", "N 1.01 -3.62 -1.78", "N 3.61 -2.12 -1.78", "N -2.43 -0.63 -4.10", "N -2.43 2.36 -4.09", "N -4.15 2.35 -1.78", "N -4.15 -0.63 -1.79"]}, "run_times": ["the ground state of a slab in VASP, in PBEsol and then RPBE and then r²SCAN (128 atoms): 2,821 s on 16 vCPUs (Intel Xeon).", "a core hole of a slab in VASP, in PBEsol and then RPBE and then r²SCAN, 4 runs (128 atoms): 3,014 to 3,877 s each on 16 vCPUs (AMD EPYC)."]}